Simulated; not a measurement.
{"formula": "Rb5ThF9", "space_group": "Cmc2_1", "property": "electric field gradients and quadrupole couplings", "method": {"name": "r²SCAN", "program": "dft", "known_error": "In our tests on 74 crystals, 83 quadrupole couplings of various elements lay typically 10% from the measured ones, and within 25% four times in five, though small ones can be far off."}, "notes": ["The gradients are for atoms at rest. Vzz is the tensor's principal value of largest size. A coupling is the size of eQVzz/h, for the isotope's tabulated quadrupole moment Q (Stone, IAEA, INDC(NDS)-0833, 2021). A site's number counts its element's sites in the structure's order.", "Spin–orbit coupling is left out, which can move the gradients at and beside Th. In our tests it moved some heavy elements' by next to nothing, and Bi's in Bi₂Se₃ by over half.", "We haven't compared a gradient at Th with measurement, so the known error doesn't cover it.", "The remaining notes are on the crystal's structure and ground state.", "The gap of a halide in r²SCAN is typically 25 to 35% too narrow, by our tests."], "caution": "Some of these results are doubtful; see the notes after them.", "values": {"sites": {"Rb1": {"Vzz_1e21_V_per_m2": 5.92, "asymmetry": 0.83, "Vzz_axis": "at 87° to its shortest bond (to F)", "isotope": "87Rb", "quadrupole_coupling_size_MHz": 19.1, "highest_NQR_line_MHz": 10.6}, "Rb2": {"Vzz_1e21_V_per_m2": -5.42, "asymmetry": 0.55, "Vzz_axis": "at 51° to its shortest bond (to F)", "isotope": "87Rb", "quadrupole_coupling_size_MHz": 17.5, "highest_NQR_line_MHz": 9.19}, "Rb3": {"Vzz_1e21_V_per_m2": 5.78, "asymmetry": 0.5, "Vzz_axis": "at 79° to its shortest bond (to F)", "isotope": "87Rb", "quadrupole_coupling_size_MHz": 18.6, "highest_NQR_line_MHz": 9.7}, "Th": {"Vzz_1e21_V_per_m2": -16.3, "asymmetry": 0.32, "isotope": "229Th", "quadrupole_coupling_size_MHz": 1225, "highest_NQR_line_MHz": 360}, "F1": {"Vzz_1e21_V_per_m2": -0.81, "asymmetry": 0.89}, "F2": {"Vzz_1e21_V_per_m2": 3.14, "asymmetry": 0.42}, "F3": {"Vzz_1e21_V_per_m2": 3.0, "asymmetry": 0.87}, "F4": {"Vzz_1e21_V_per_m2": -2.09, "asymmetry": 0.34}, "F5": {"Vzz_1e21_V_per_m2": -2.3, "asymmetry": 0.26}, "F6": {"Vzz_1e21_V_per_m2": -2.38, "asymmetry": 0.85}, "F7": {"Vzz_1e21_V_per_m2": -2.63, "asymmetry": 0.23}}}, "structure": {"cell": {"a": 8.249, "b": 13.285, "c": 10.947}, "sites": [["Rb", "4a", 0, 0.0779, 0], ["Rb", "8b", 0.244, 0.1395, 0.3425], ["Rb", "8b", 0.2457, 0.3971, 0.191], ["Th", "4a", 0, 0.3368, 0.5398], ["F", "4a", 0, 0.019, 0.2524], ["F", "4a", 0, 0.1555, 0.5145], ["F", "4a", 0, 0.2535, 0.7349], ["F", "4a", 0, 0.3009, 0.3332], ["F", "4a", 0, 0.4537, 0.6958], ["F", "8b", 0.175, 0.4635, 0.4692], ["F", "8b", 0.2351, 0.2187, 0.0615]], "relaxed_in": "r²SCAN", "starting_structure": "a guess, made by putting other elements into another crystal's structure, and relaxing or resizing it with learned potentials"}, "ground_state": {"method": "r²SCAN", "program": "dft", "energy_above_hull_meV_per_atom": 0, "magnetic_order": "none"}, "notes_on_the_results": {"notes": ["Where the asymmetry is near 1, Vzz's sign and axis say little."]}, "run_times": {"this_property": ["r²SCAN single point with electric field gradients (30 atoms, 60 k-points): 34 s on 16 vCPUs (Intel Xeon)."]}}